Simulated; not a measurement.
{"formula": "K3Cu3Ta2S8", "space_group": "C2/c", "property": "orbital make-up of the electronic states", "method": {"name": "r²SCAN+rVV10, with Löwdin's projections of the states", "program": "our DFT code", "known_error": "In our tests on 61 crystals, our DFT code and VASP agreed within 0.05 eV on a centre and 1 point on a share nine times in ten, but another choice of orbitals often changes a share by 10 to 60% of itself, and typically moves a centre by 0.1 eV, or by 0.3 for an early metal's d and 0.7 for a metal's p."}, "notes": ["Our DFT code projects the states on free atoms' orbitals, made orthogonal by Löwdin's method, and our own script averages over energy, so counts and shares are approximate.", "A shell's centre is the mean energy of the middle 80% of its filled states, over all its element's atoms, and its marks are the means around their 10% and 90% points. Its count includes its share of the bonds, so a formally empty shell has one too.", "Energies are from the valence-band top, and states are counted down to −12 eV, or −17 for K 3p, Ta 5d and S 3p. A shell may have gaps between its marks, so its centre is a mean and needn't be a level. Weight in a distant band can pull a mark far out, and the centre too.", "The shares of the highest filled and the lowest empty state are means over any states that are degenerate with them. Those within 0.3 eV can differ, since a flatter band nearby can outweigh that state.", "The rest of the states lies in shells that aren't named, such as most elements' outer s, or in no orbital, as between the atoms. Most metals' empty p shells aren't projected on, so their neighbours' counts and shares take in part of that weight.", "These states are calculated without spin–orbit coupling, which would split Ta 5d.", "The remaining notes are on the crystal's structure and ground state.", "r²SCAN+rVV10 puts Cu's and Ag's filled d levels too high, so such a compound's gap is typically 0.6 to 1.1 eV too narrow, and can close."], "values": {"filled_shells": {"K 3p": {"electrons_per_atom": 6.0, "centre_eV": -13.58, "lower_mark_eV": -13.7, "upper_mark_eV": -13.3}, "Cu 3d": {"electrons_per_atom": 9.7, "centre_eV": -1.94, "lower_mark_eV": -3.7, "upper_mark_eV": -0.5}, "Ta 5d": {"electrons_per_atom": 3.8, "centre_eV": null, "lower_mark_eV": null, "upper_mark_eV": -1.3}, "S 3p": {"electrons_per_atom": 4.7, "centre_eV": -2.84, "lower_mark_eV": -4.5, "upper_mark_eV": -0.6}}, "shares_within_0.3_eV_of_the_valence_band_top_percent": {"S 3p": 56, "Cu 3d": 39, "Ta 5d": 2, "the rest": 3}, "shares_within_0.3_eV_of_the_conduction_band_bottom_percent": {"Ta 5d": 52, "S 3p": 28, "Cu 3d": 4, "the rest": 16}, "shares_of_the_highest_filled_state_percent": {"S 3p": 58, "Cu 3d": 39, "the rest": 2}, "shares_of_the_lowest_empty_state_percent": {"Ta 5d": 54, "S 3p": 24, "Cu 3d": 2, "the rest": 19}}, "structure": {"cell": {"a": 23.325, "b": 5.51, "c": 14.196, "beta": 121}, "sites": [["K", "4a", 0, 0, 0], ["K", "8f", 0.1898, 0.4669, 0.0932], ["Cu", "4e", 0, 0.7261, 0.25], ["Cu", "8f", 0.1231, 0.2217, 0.2816], ["Ta", "8f", 0.1269, 0.2785, 0.7807], ["S", "8f", 0.038, 0.4837, 0.1591], ["S", "8f", 0.0916, 0.0425, 0.8753], ["S", "8f", 0.1575, 0.0262, 0.6866], ["S", "8f", 0.2125, 0.4727, 0.3929]], "relaxed_in": "r²SCAN+rVV10", "starting_structure": "a calculated one from the Materials Project"}, "ground_state": {"method": "r²SCAN+rVV10", "program": "our DFT code", "energy_above_hull_meV_per_atom": 0, "magnetic_order": "none"}, "notes_on_the_results": {"notes": ["Part of Ta 5d lies far down, among the s bands, which pull its lower mark down to −9.3 eV, and can pull its centre too, which comes out at −3.44 eV, so neither is given as a value.", "The highest energy at which K 3p holds most of the states is −13.44 eV, with no empty range between that and the next filled states."]}, "run_times": {"this_property": ["Our DFT code, r²SCAN+rVV10 single point with density of states (32 atoms, 5×5×5 k-mesh, 11×11×11 k-mesh for the density of states): 9.2 min on 16 vCPUs (AMD EPYC)."]}}